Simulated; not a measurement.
{"formula": "Zr2AuGa", "space_group": "P4/mmm", "property": "Bader charges", "method": {"name": "r²SCAN, with Bader's analysis of the density", "program": "our DFT code", "known_error": "In our tests on over 100 crystals, our DFT code's and VASP's mean charges of an element differed by 0.01 e in the median, and by about 0.3 e at most, in perchlorates, where our DFT code's match a calculation with all the electrons."}, "notes": ["A Bader charge is not an oxidation state: in a salt it's usually smaller, and in an alloy it also counts how the atoms share the space.", "Our own script averages the atoms' charges, and gives any maximum of the density on a bond between two like atoms of a non-metal or metalloid to those atoms.", "Electrons between the atoms, as in an electride, count as an atom's unless the density has a maximum there.", "The values leave out spin–orbit coupling."], "caution": "The crystal's structure or ground state is in some doubt; see the notes after the results.", "structure": {"cell": {"a": 4.322, "c": 4.092}, "sites": [["Zr", "2e", 0, 0.5, 0.5], ["Au", "1a", 0, 0, 0], ["Ga", "1c", 0.5, 0.5, 0]], "relaxed_in": "r²SCAN", "starting_structure": "a calculated one from the Alexandria database"}, "values": {"mean_charges_e": {"Zr": 1.21, "Au": -1.67, "Ga": -0.75}, "mean_basin_volumes_Å3": {"Zr": 15.7, "Au": 25.3, "Ga": 19.8}}, "ground_state": {"method": "r²SCAN", "program": "our DFT code", "energy_above_hull_meV_per_atom": 122, "magnetic_order": "ferromagnetic", "kind_of_order_is_decided_in_this_method": false}, "notes_on_the_results": {"notes": ["The remaining notes are on the crystal's structure and ground state.", "The magnetic order is undecided, since the lowest states are too close to rank with confidence. DFT often gives a metal weak moments that the real one lacks, so this one's may not be real.", "The moments vanish in a run with spin–orbit coupling, so the magnetic order that is given may exist only without it."]}, "run_times": {"this_property": ["Our DFT code, r²SCAN single point with Bader charges (4 atoms, 2,704 k-points, spin-polarised): 1.8 min on 4 vCPUs (Intel Xeon)."]}}